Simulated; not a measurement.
{"formula": "Sn3N4", "space_group": "Fd-3m", "property": "the gap and the moments in a hybrid functional", "method": {"name": "a hybrid functional, starting from the crystal as relaxed in r²SCAN", "program": "dft", "settings": {"hybrid": "r2SCANh"}, "run_in": "r²SCANh", "as_run": ["The DFT code calculated the crystal as relaxed in r²SCAN, with no atom moved, in r²SCANh, which has 10% exact exchange at every range, with the rest of exchange and correlation from r²SCAN."], "in_general": "Bands and any moments are made self-consistent in the hybrid from the ground state's magnetic order, with atoms held and without spin–orbit coupling. The less a crystal screens, the more exact exchange it needs. In our tests against 125 nonmagnetic solids' measured gaps, HSE06 was mostly nearer where PBE0 gave under 5 eV, which averaged 0.5 too wide. PBE0 was nearer above. Beyond 6.5 eV both fell short. The DFT code gives the levels and the moments, and our own scripts find the band edges among them."}, "notes": ["The DFT code calculated the crystal as relaxed in r²SCAN, with no atom moved, in r²SCANh, which has 10% exact exchange at every range, with the rest of exchange and correlation from r²SCAN."], "values": {"band_gap_by_r²SCANh_in_eV": 1.57}, "structure": {"origin_choice": 2, "cell": {"a": 9.037}, "sites": [["Sn", "8a", 0.125, 0.125, 0.125], ["Sn", "16d", 0.5, 0.5, 0.5], ["N", "32e", 0.259, 0.259, 0.259]], "relaxed_in": "r²SCAN", "starting_structure": "a calculated one from the Materials Project"}, "notes_on_the_results": {"notes": ["Band gap (r²SCANh): 1.57 eV, direct, at Γ. r²SCAN's own gap is 0.92 eV, and direct."]}, "run_times": {"this_calculation": ["r²SCANh single point (14 atoms, 5×5×5 k-mesh): 10 s on 16 vCPUs (AMD EPYC).", "r²SCANh single point with band energies (14 atoms, 5×5×5 k-mesh, bands at 4 k-points): 23 s on 16 vCPUs (AMD EPYC).", "Together these used 8.8 vCPU-minutes."]}}